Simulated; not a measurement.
{"formula": "Nb5VRu6", "space_group": "Immm", "property": "orbital make-up of the electronic states", "method": {"name": "r²SCAN, with Löwdin's projections of the states", "program": "our DFT code", "known_error": "In our tests on 61 crystals, our DFT code and VASP agreed within 0.05 eV on a centre and 1 point on a share nine times in ten, but another choice of orbitals often changes a share by 10 to 60% of itself, and typically moves a centre by 0.1 eV, or by 0.3 for an early metal's d and 0.7 for a metal's p."}, "notes": ["Our DFT code projects the states on free atoms' orbitals, made orthogonal by Löwdin's method, and our own script averages over energy, so counts and shares are approximate.", "A shell's centre is the mean energy of the middle 80% of its filled states, over all its element's atoms, and its marks are the means around their 10% and 90% points. Its count includes its share of the bonds, so a formally empty shell has one too.", "Energies are from the Fermi level, and states are counted down to −12 eV, or −17 for Nb 4d and V 3d. A shell may have gaps between its marks, so its centre is a mean and needn't be a level. Weight in a distant band can pull a mark far out, and the centre too.", "Densities of states are of both spins, and are converged to about 5%, except beside narrow peaks and in dips. Those at the Fermi level are averaged over about 0.1 eV, so beside a steep edge they take in its tail.", "The rest of the states lies in shells that aren't named, such as most elements' outer s, or in no orbital, as between the atoms. Most metals' empty p shells aren't projected on, so their neighbours' counts and shares take in part of that weight."], "structure": {"cell": {"a": 4.291, "b": 6.862, "c": 12.504}, "sites": [["Nb", "2a", 0, 0, 0], ["Nb", "4i", 0, 0, 0.3177], ["Nb", "4j", 0.5, 0, 0.141], ["V", "2d", 0.5, 0, 0.5], ["Ru", "4h", 0, 0.2076, 0.5], ["Ru", "8l", 0, 0.2774, 0.165]], "relaxed_in": "r²SCAN", "starting_structure": "a calculated one from the Alexandria database"}, "values": {"filled_shells": {"Nb 4d": {"electrons_per_atom": 4.1, "centre_eV": -2.77, "lower_mark_eV": -4.8, "upper_mark_eV": -0.5}, "V 3d": {"electrons_per_atom": 3.7, "centre_eV": -2.69, "lower_mark_eV": -4.6, "upper_mark_eV": -0.7}, "Ru 4d": {"electrons_per_atom": 7.3, "centre_eV": -2.87, "lower_mark_eV": -4.7, "upper_mark_eV": -1.0}}, "states_at_the_fermi_level_per_eV_per_atom": 0.62, "mean_states_per_eV_per_atom_in_ranges_from_the_fermi_level": {"−1.5 to 0 eV": 0.87, "−0.3 to 0 eV": 0.75, "0 to 0.3 eV": 0.63, "0 to 1.5 eV": 0.98}, "shares_at_the_fermi_level_percent": {"Ru 4d": 41, "Nb 4d": 38, "V 3d": 7, "the rest": 13}, "states_at_the_fermi_level_per_eV_per_atom_of_its_element": {"Nb 4d": 0.57, "V 3d": 0.5, "Ru 4d": 0.51}}, "ground_state": {"method": "r²SCAN", "program": "our DFT code", "energy_above_hull_meV_per_atom": 2, "magnetic_order": "none"}, "notes_on_the_results": {"notes": ["Within 1.5 eV of the Fermi level the density of states, per eV and atom and averaged over about 0.1 eV, is highest (1.64) at +1.35 eV. Within 1.5 eV of the Fermi level it is lowest (0.46) at +0.50 eV."]}, "run_times": {"this_property": ["Our DFT code, r²SCAN single point with density of states (12 atoms, 9×9×9 k-mesh, 16×16×16 k-mesh for the density of states): 69 s on 16 vCPUs (AMD EPYC)."]}}